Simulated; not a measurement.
{"film": "amorphous In–Zn oxide (In:Zn = 5:1)", "defect": "an oxygen vacancy", "method": "Plane-wave PAW DFT in VASP 6.6.1, with the potentials In_d, Ga_d_GW, Zn, O and H, at 450 eV, in a periodic amorphous cell of about 72 metal atoms, made self-consistent at the one k-point (¼, ¼, ¼). Each run begins with a rough one in PBEsol, which in a charged cell gives a BRMIX warning, as it starts from neutral atoms. Every run is a single point at a structure that r²SCAN relaxed in our DFT code, in a cell that a learned potential had quenched. A defect's structure is a minimum from a search about one site. It needn't be the lowest there, nor its charge the stable one. The cell has one defect for about 100 O, and a uniform background cancels any charge. Its O are matched to the perfect film's by the least movement, which also names any vacant site, and a distance from the defect is from the nearest of that site and its H. r²SCAN and LAK are meta-GGAs, and HSE06 is a screened hybrid. A shift is a core electron's binding energy, as XPS sees it, less its element's mean in the perfect cell. An initial-state shift has no hole, and is that of the depth of r²SCAN's 1s level, for the metals too. A shift with the hole comes from the cost in total energy of taking an electron from one atom's O 1s, In 3d, Ga 2p or Zn 2p shell and out of the cell, while the valence electrons relax, without spin, and the atoms and the other core electrons are held. That cost less the 1s level's depth is set against its mean over eight O, or two atoms of that metal, drawn at random from the perfect cell, and the difference is added to the initial-state shift. A defect's cell is aligned with the perfect one on the levels of the half of the atoms that lie furthest from the defect. The atoms described are any hydroxyl's O, the nearest metal to any H on metal and, where electrons are trapped, the nearby metal or pair of metals whose spheres gain most s electrons in r²SCAN. Beside an H, those must also match the metals that hold the electrons in our DFT code. If that leaves no O or no metal, the most changed one is added, which is that within 4 Å whose 1s level the defect moves most, up or down. In, Ga and Zn count as bonded to O within 2.65, 2.35 and 2.5 Å, and to H within 2.45, 2.2 and 2.25, and H to O within 1.3.", "film's_making": "The film is modelled by 7 cubic, periodic and stoichiometric cells of 174 atoms, with no surface and no hydrogen of their own. A learned potential cooled each from a melt, at 30 K/ps from 1,900 to 700 K, at no pressure. Most compositions were cooled more slowly, but those like this one then tend to crystallise. 1 more of this film's cells was dropped for beginning to crystallise. r²SCAN relaxed the cells to zero pressure, though a cube keeps a shear stress of about 1 GPa, and aged them: it put a vacancy (neutral, and +2) or a proton at each O, or a hydride beside each metal atom, relaxed, undid that and relaxed again, and kept any form that was over 0.04 eV lower with no O–O or metal–metal bond. A wider search can still find lower ones. A sputtered or ALD film isn't made so, and its structure may differ.", "known_errors": "An initial-state shift can have the wrong sign beside a defect: in our first 450 or so defects, r²SCAN's hole added 0.4 to 1.0 eV at a hydroxyl, and took 0.3 to 1.0 eV from a metal with trapped electrons, 0.2 ± 0.1 from a hydride's metal and 0.1 ± 0.2 from an O beside a vacancy. Beside a charged defect that was alone, with no free carriers, the shifts would be roughly 0.2 eV higher for each positive charge and lower for each negative one, which can be 100% of them, and that isn't added. The few drawn atoms leave the zero of the shifts with a hole unsure by about 0.04 eV, or 8% of a shift of 0.5 eV. In five defects' cells, a cutoff of 600 eV or four k-points moved r²SCAN's shifts by at most 0.01 eV, or 2% of their mean size. Between gases, such shifts were within about 5% of those of PySCF with all electrons, though each metal had only two or three gases. No larger cell was tried, and no second code has repeated a film.", "lab_check": "Against hydroxyls' measured O 1s shifts in eight crystalline hydroxides and oxyhydroxides, r²SCAN's were 14% (0.16 eV) off on average, mostly too small, which passes our bar of 25%. LAK's and HSE06's were 12% off. In amorphous InGaZnO₄, ZnGa₂O₄ and ZnAl₂O₄, seven separations of O 1s from a metal's line, less the same in that metal's own oxide, were 92% (0.23 eV) off in r²SCAN, which misses that bar, though the sources themselves scatter by 0.1 to 0.3 eV. The shifts of metal–metal bonds in GaSe and InSe had the right sign and were 33% too small, but are too few for a test. No shift at a vacancy or a hydride was checked.", "series": "XPS shifts: oxygen vacancies in amorphous In–Zn oxide (In:Zn = 5:1)", "cell": {"name": "cell 4, site 76", "atoms_with_no_defect": "In60 Zn12 O102", "side_Å": 13.25, "film's_density_g/cm³": 6.63}, "charge": "0", "metals_about_the_vacant_site_in_the_perfect_film": "In3", "atoms_within_4_Å_of_the_defect_or_described_below,_by_their_numbers_in_this_cell,_xyz_in_Å": "the vacant site: 0.00 0.00 0.00; In 21: -0.14 1.33 -0.75; In 8: 1.63 -0.91 -0.10; In 7: 0.03 1.58 2.14; O 142: -1.36 -2.42 -0.09; O 90: -1.38 -0.08 2.41; O 163: -1.58 2.19 0.72; O 141: 1.38 2.31 0.75; In 35: -2.20 -1.00 -1.40; O 88: -1.64 0.89 -2.18; Zn 64: -0.82 -1.92 1.99; O 170: 0.95 -2.47 1.27; O 73: 0.14 -1.16 -2.79; O 80: 1.76 0.55 2.82; O 81: 2.80 -0.08 -1.93; O 172: 0.88 2.71 -1.99; O 166: 2.05 -2.68 -1.25; O 99: -3.53 -0.82 0.36; O 104: 3.56 -0.51 0.79; In 46: -3.33 1.05 1.47; In 32: 0.31 -3.80 -0.28; In 28: 3.21 1.55 1.53", "about_this_form": ["In r²SCAN this form's highest filled level lies 0.3 to 0.7 eV under the conduction edge. "], "atoms": [{"line": "O 1s of atom 141", "is": "the most changed O within 4 Å", "neighbours_(and_how_many_O_each_metal_has)": "Zn at 1.89 Å (4 O), In at 2.07 Å (5 O), In at 2.14 Å (5 O), In at 2.34 Å (4 O)", "from_the_defect_Å": 2.79, "in_the_perfect_film": "Zn at 1.85 Å (4 O), In at 2.04 Å (5 O), In at 2.04 Å (6 O)", "moved_from_there_Å": 0.15, "initial-state_shift_in_r²SCAN_eV": 0.3, "of_which_the_change_from_the_perfect_film_eV": 0.98, "shift_with_the_hole_eV": {"r²SCAN": 0.34, "LAK": 0.31, "HSE06": 0.32}}, {"line": "In 3d of atom 21", "is": "a metal with a share of the trapped electrons", "neighbours": "O at 2.12, 2.13, 2.23 and 2.34 Å; nearest metal In at 2.90 Å", "from_the_defect_Å": 1.53, "in_the_perfect_film": "O at 2.07, 2.08, 2.14, 2.14 and 2.29 Å; nearest metal In at 3.19 Å", "moved_from_there_Å": 1.98, "s_electrons_gained_in_r²SCAN": 0.11, "initial-state_shift_in_r²SCAN_eV": 0.77, "of_which_the_change_from_the_perfect_film_eV": 0.49, "shift_with_the_hole_eV": {"r²SCAN": 0.18, "LAK": 0.16, "HSE06": 0.19}}, {"line": "In 3d of atom 8", "is": "a metal with a share of the trapped electrons", "neighbours": "O at 2.16, 2.16, 2.19 and 2.33 Å; nearest metal In at 2.93 Å", "from_the_defect_Å": 1.87, "in_the_perfect_film": "O at 2.04, 2.11, 2.15, 2.16 and 2.29 Å; nearest metal Zn at 3.12 Å", "moved_from_there_Å": 0.24, "s_electrons_gained_in_r²SCAN": 0.09, "initial-state_shift_in_r²SCAN_eV": 0.55, "of_which_the_change_from_the_perfect_film_eV": 0.49, "shift_with_the_hole_eV": {"r²SCAN": -0.07, "LAK": -0.09, "HSE06": -0.08}}], "other_atoms_within_4_Å": {"columns": "the atom (and its neighbours), its distance from the defect in Å, its initial-state shift in r²SCAN, and the change in that from the perfect film, in eV", "rows": ["In 7 (5 O, was 6 O) 2.65 0.20 0.75", "O 142 (In3Zn) 2.78 0.08 0.30", "O 90 (In3Zn) 2.78 0.29 0.26", "O 163 (In4) 2.79 0.42 -0.04", "In 35 (5 O, was 6 O) 2.80 0.62 0.66", "O 88 (In4) 2.87 0.71 0.22", "Zn 64 (5 O) 2.88 0.11 0.15", "O 170 (In2Zn2) 2.94 0.07 0.25", "O 73 (In3, was In4) 3.02 0.22 -0.07", "O 80 (In3) 3.37 -0.28 0.38", "O 81 (In3Zn) 3.41 0.21 -0.13", "O 172 (In3Zn, was In2Zn) 3.47 0.66 0.37", "O 166 (In4) 3.60 0.10 -0.03", "O 99 (In4) 3.65 0.21 0.11", "O 104 (In3Zn) 3.69 0.52 -0.07", "In 46 (6 O, was 5 O) 3.78 0.51 0.14", "In 32 (6 O) 3.83 -0.07 0.31", "In 28 (5 O) 3.88 0.01 0.31"]}, "initial-state_shifts_in_r²SCAN_of_the_cell's_101_O": {"mean_change_from_the_perfect_film_of_the_13_within_4_Å_eV": 0.19, "greatest_eV": {"here": 0.71, "at_the_same_sites_in_the_perfect_film": 0.88}, "number_over_+0.8_eV": {"here": 0, "at_the_same_sites_in_the_perfect_film": 1}}, "mean_seconds_for_one_hole_on_16_vCPUs,_with_the_last_two_starting_from_r²SCAN's_orbitals": {"the start in PBEsol": 243, "r²SCAN": 387, "LAK": 626, "HSE06": 2266}, "run_times": ["r²SCAN ground state, with core levels and field gradients, in VASP, 2 runs (173 to 174 atoms): 573 to 800 s each on 16 vCPUs (Intel Xeon).", "single points with a core hole in r²SCAN, then LAK, then HSE06, in VASP, 3 runs (173 atoms): 3,252 to 3,783 s each on 16 vCPUs (AMD EPYC).", "LAK ground state, with core levels and field gradients, in VASP (173 atoms): 1,028 s on 16 vCPUs (AMD EPYC).", "HSE06 ground state, with core levels and field gradients, in VASP (173 atoms): 3,086 s on 16 vCPUs (AMD EPYC)."]}